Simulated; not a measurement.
{"formula": "Ca5In4Ge", "space_group": "P4/mmm", "property": "plasma frequency and Fermi velocity", "method": {"name": "r²SCAN", "program": "The DFT code and BoltzTraP2 26.3.1", "known_error": "In our tests on 28 metals, its plasma frequencies missed the measured ones by 13% in the median and were mostly too high, most of all in the magnets Fe and FeSn, at 1.7 and 2.6 times the measured."}, "notes": ["BoltzTraP2 interpolated the bands from 210 irreducible k-points. The sums over the Fermi surface are at 300 K, without spin–orbit coupling. The plasma frequency is Drude's, unscreened. All electrons are taken to have one mean free path λ, which isn't calculated. Correlations that make electrons heavier are left out."], "structure": {"cell": {"a": 3.786, "c": 19.067}, "sites": [["Ca", "1a", 0, 0, 0], ["Ca", "2g", 0, 0, 0.2056], ["Ca", "2g", 0, 0, 0.4117], ["In", "2h", 0.5, 0.5, 0.1036], ["In", "2h", 0.5, 0.5, 0.306], ["Ge", "1d", 0.5, 0.5, 0.5]], "relaxed_in": "r²SCAN", "starting_structure": "a calculated one from the Alexandria database"}, "values": {"plasma_frequency_eV": 5.37, "rms_fermi_velocity_1e5_m_per_s": 8.49, "resistivity_times_mean_free_path_1e-16_ohm_m2": 15.0, "lowest_plasma_frequency_eV": 4.8, "highest_plasma_frequency_eV": 5.64, "resistivity_times_mean_free_path_along_best_axis_1e-16_ohm_m2": 13.4, "resistivity_times_mean_free_path_along_worst_axis_1e-16_ohm_m2": 19.7}, "ground_state": {"method": "r²SCAN", "program": "dft", "energy_above_hull_meV_per_atom": 61, "magnetic_order": "none"}, "notes_on_the_results": {"notes": ["The plasma frequency is 5.64 eV in the ab plane and 4.80 along c, with a root mean square of 5.37. On their own k-mesh, these sums have 0.42 states per eV and atom at the Fermi level.", "The resistivity times λ is 13.4 × 10⁻¹⁶ Ω m² in the ab plane and 19.7 along c, with a harmonic mean of 15.0."]}, "run_times": {"this_property": ["r²SCAN single point with band energies (10 atoms, 162 k-points, bands at 44 k-points): 23 s on 4 vCPUs (AMD EPYC).", "r²SCAN single point with band energies, 4 runs (10 atoms, 162 k-points): from 12 s (bands at 98 k-points) to 26 s (bands at 320 k-points) on 16 vCPUs (AMD EPYC), summing to 83 s.", "BoltzTraP2, band interpolation and Boltzmann transport, 3 runs (10 atoms): from 9 s (10 bands, 44 irreducible k-points) to 12 s (10 bands, 98 irreducible k-points) on 4 vCPUs (AMD EPYC), summing to 32 s.", "Together these used 26 vCPU-minutes."]}}